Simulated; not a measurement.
{"formula": "TiCoB", "space_group": "P-62m", "property": "Bader charges", "method": {"name": "r²SCAN, with Bader's analysis of the density", "program": "our DFT code", "known_error": "In our tests on over 100 crystals, our DFT code's and VASP's mean charges of an element differed by 0.01 e in the median, and by about 0.3 e at most, in perchlorates, where our DFT code's match a calculation with all the electrons."}, "notes": ["Sites are numbered by element in the order of the structure's list, and are given only where an element's atoms differ by 0.05 e or more.", "A Bader charge is not an oxidation state: in a salt it's usually smaller, and in an alloy it also counts how the atoms share the space.", "Our own script averages the atoms' charges, and gives any maximum of the density on a bond between two like atoms of a non-metal or metalloid to those atoms.", "Electrons between the atoms, as in an electride, count as an atom's unless the density has a maximum there.", "The remaining notes are on the crystal's structure and ground state.", "r²SCAN puts the magnetic metals Cr, Fe and Co too low in energy beside many of their compounds, so one that has been made can seem unstable, most of all where that element is among its competing phases."], "values": {"mean_charges_e": {"Ti": 1.54, "Co": -0.39, "B": -1.14}, "charges_of_unlike_sites_e": {"B1": -0.68, "B2": -1.37}, "mean_basin_volumes_Å3": {"Ti": 8.5, "Co": 11.4, "B": 10.4}}, "structure": {"cell": {"a": 5.777, "c": 3.148}, "sites": [["Ti", "3f", 0.4162, 0, 0], ["Co", "3g", 0.7588, 0, 0.5], ["B", "1a", 0, 0, 0], ["B", "2d", "1/3", "2/3", 0.5]], "relaxed_in": "r²SCAN", "starting_structure": "a calculated one from the Open Quantum Materials Database"}, "ground_state": {"method": "r²SCAN", "program": "our DFT code", "energy_above_hull_meV_per_atom": 17, "magnetic_order": "none"}, "run_times": {"this_property": ["Our DFT code, r²SCAN single point with Bader charges (9 atoms, 1,600 k-points): 37 s on 4 vCPUs (AMD EPYC)."]}}